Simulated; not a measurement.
{"material": "amorphous LiTaO₃", "nominal_atomic_percent": {"Li": 20.0, "O": 60.0, "Ta": 20.0}, "how_its_cells_were_made": "The learned potential PET-MAD-S 1.6 cooled 6 melts of about 100 atoms (starting temperature 4300 to 4500 K) at 120 K/ps, with its pressure corrected to DFT's, to 45% of their starting temperature, and then to 300 K in a few ps. VASP, in r²SCAN+rVV10 without spin, then relaxed each glass's atoms and volume at 0 K. Springs kept the hot anions from pairing. So fast a quench leaves more disorder than a real glass has, and the composition may really crystallise or unmix.", "cell": "Number 3 of 6. One cell's values scatter about the glass's.", "atoms_in_the_cell": {"Li": 20, "O": 60, "Ta": 20}, "structure": {"method": "A learned potential's quench, last relaxed in r²SCAN+rVV10 by our DFT code.", "cubic_cell_side_angstrom": 10.672, "positions_angstrom": {"Li": [[5.33, 1.09, 4.49], [4.18, 3.19, 5.34], [0.86, 2.01, 10.43], [2.38, 6.19, 1.05], [8.81, 0.5, 4.77], [1.67, 9.18, 8.04], [3.61, 6.89, 9.55], [5.27, 5.04, 7.37], [6.39, 0.47, 1.28], [4.58, 2.3, 7.59], [5.68, 9.75, 9.2], [2.93, 4.18, 9.41], [8.61, 9.69, 8.81], [7.24, 10.43, 6.68], [9.87, 2.67, 3.77], [9.14, 0.34, 1.53], [6.88, 7.51, 8.32], [6.68, 5.74, 2.38], [8.69, 5.28, 7.83], [9.58, 8.62, 2.69]], "O": [[10.15, 2.09, 9.12], [7.84, 9.46, 2.19], [7.96, 1.14, 0.38], [0.55, 8.33, 9.82], [2.62, 7.2, 7.91], [8.58, 5.3, 2.42], [3.27, 4.03, 7.4], [6.39, 2.96, 9.42], [7.04, 1.23, 5.39], [2.74, 2.42, 10.16], [9.76, 6.02, 9.43], [7.21, 6.26, 0.35], [0.74, 9.08, 2.25], [1.87, 5.8, 9.94], [2.38, 10.3, 9.63], [3.26, 8.48, 3.38], [2.82, 10.63, 1.61], [5.76, 3.44, 6.57], [9.27, 7.5, 1.07], [10.45, 4.72, 4.13], [0.78, 5.32, 7.25], [1.2, 1.42, 6.93], [7.98, 8.66, 7.38], [2.94, 8.13, 0.71], [4.31, 6.15, 6.19], [8.47, 3.22, 7.58], [5.75, 7.91, 1.97], [5.41, 8.58, 5.34], [10.11, 7.62, 4.3], [8.82, 6.46, 6.15], [2.33, 1.32, 3.99], [8.17, 0.79, 8.19], [9.88, 0.67, 3.26], [5.1, 8.23, 8.16], [7.35, 8.95, 9.93], [5.93, 4.35, 1.4], [5.42, 10.21, 3.13], [2.34, 4.35, 4.71], [0.15, 8.05, 7.33], [7.78, 4.32, 4.74], [0.43, 0.38, 0.83], [8.07, 9.41, 4.86], [9.84, 10.39, 6.55], [5.07, 2.87, 3.72], [1.54, 6.4, 2.8], [8.45, 3.98, 10.53], [1.24, 9.91, 4.52], [3.01, 4.31, 1.98], [2.92, 9.58, 6.6], [0.81, 2.6, 2.58], [4.0, 1.35, 5.96], [9.5, 2.23, 5.56], [6.88, 5.6, 8.41], [0.25, 4.84, 1.28], [5.0, 9.96, 0.29], [4.55, 5.22, 9.79], [2.11, 7.16, 5.43], [7.35, 7.02, 3.77], [4.79, 0.83, 8.76], [4.89, 1.72, 1.04]], "Ta": [[1.31, 4.37, 2.96], [0.77, 6.58, 8.72], [9.37, 8.4, 6.23], [1.44, 9.38, 0.37], [6.62, 8.79, 3.89], [6.31, 4.79, 9.98], [7.47, 8.13, 0.85], [3.77, 0.89, 10.24], [2.48, 5.3, 6.35], [2.39, 0.55, 5.74], [9.92, 1.5, 7.23], [8.18, 2.2, 9.59], [0.99, 0.48, 2.84], [8.89, 5.82, 4.33], [4.06, 7.99, 6.7], [4.6, 3.26, 2.03], [1.49, 7.94, 3.89], [9.32, 5.51, 0.67], [7.4, 2.95, 6.0], [4.21, 9.22, 1.88]]}}, "density": {"method": "The volume that VASP's r²SCAN+rVV10 gave after the learned potential's quench.", "known_error": "It was 4% from the measured density (root mean square) in 45 oxide glasses and dense films.", "g_per_cm3": 6.44}, "thermal_conductivity": {"method": "Calculated by the harmonic theory of Allen and Feldman, in r²SCAN+rVV10 without spin, by our plane-wave PAW DFT code. That relaxed the cell's atoms again at its volume, to 0.003 eV/Å, and found its force constants by perturbation theory, at 500 eV and Γ. They were interpolated to 4×4×4 wavevectors, with the long-ranged forces of the Born charges. A mode's diffusivity sums its couplings to the others by the heat flux, and we gave that sum's delta function a Gaussian's standard deviation of 1.2 meV, which is four spacings of the lower half of the modes. The modes have Bose–Einstein statistics, and the structure is frozen at every temperature. Anharmonicity, the long free paths of sound waves, any electrons' heat and a film's interfaces are left out.", "known_error": "It usually reads low, and it failed its check on films. For about 55 bulk oxide glasses at room temperature, it gave a median 0.8 of the measured value, and 0.65 to 1.1 for eight in ten. About a quarter of those were measured as diffusivities, which we multiplied by our own heat capacities. For 19 oxide and nitride films the median was 0.8 too, but that range was 0.5 to 1.6, and it predicted the changes between one laboratory's films no better than assuming none. In–Zn and In–Ga–Zn oxides read 0.45 to 0.75, and no oxide of Hf or Zr could be checked. Other temperatures are nearly unchecked, and the cold values can be much lower still, as Si₃N₄'s was at 100 K.", "at_300_k_w_per_m_k": 0.746, "along_x_y_and_z_at_300_k_w_per_m_k": [0.703, 0.756, 0.778], "by_temperature_w_per_m_k": {"100 K": 0.354, "150 K": 0.503, "200 K": 0.611, "250 K": 0.689, "300 K": 0.746, "400 K": 0.819, "500 K": 0.861, "600 K": 0.886}}, "dielectric_response": {"method": "Perturbation theory in r²SCAN+rVV10 by our DFT code, on a shifted 2×2×2 mesh, with the ions' part from the harmonic modes at Γ. One soft mode can dominate that part in a cell.", "known_error": "These weren't themselves checked against measurements. In 356 oxide cells both constants were a median 2% above those of a method in VASP, whose static constant erred by about 25% against measured oxides. That one was 1.6 to 1.8 times too high for five of nine films with much La or Zr, and only 0.4 to 0.6 of the four highest measured constants, those of Nb₂O₅, SrTa₂O₆, LaLuO₃ and a bismuth borate.", "electronic_dielectric_constant": 3.74, "static_dielectric_constant": 19.0, "mean_born_charges_e": {"Li": 1.16, "O": -2.24, "Ta": 5.55}}, "run_times": ["r²SCAN+rVV10 relaxation, perturbation theory with a field and Allen–Feldman sums in our DFT code (100 atoms): 537 s on 16 vCPUs (AMD EPYC)."]}